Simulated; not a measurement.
{"material": "amorphous Ga₆₀Sn₄₀ oxide", "family": "amorphous oxide semiconductors", "design": {"base": "Sn", "second": "Ga", "second_percent": 60, "third": null, "third_percent": 0, "fourth": null, "fourth_percent": 0}, "nominal_atomic_percent": {"Ga": 22.22, "O": 62.96, "Sn": 14.81}, "method": "One cell of this glass, which learned potentials quenched from the melt and DFT then relaxed. One cell's values scatter about the glass's. Springs kept the hot anions from pairing. So fast a quench leaves more disorder than a real glass has, and the composition may really crystallise or unmix. VASP then calculated the cells in r²SCAN+rVV10 at one k-point, without spin. A cell counts as relaxed if no force is over 0.15 eV/Å. A learned potential proposes how the ions follow a strain or a field, and directions in which it slides are pinned. That can leave one cell's modulus a fifth too high. The moduli are Voigt's averages, an upper bound. Neighbours are counted within 1.32 times the cation's usual distance to its three nearest anions, and their means are over the cations. The mean bond length averages each kind of bond's median. The formation energy is from the elements' crystals and molecules, whose runs had their own cutoff and k-meshes, with no correction. The electrons' responses are plain r²SCAN's. ε∞ is from our DFT code, by perturbation theory on a 3×3×3 mesh, with the cells as VASP had relaxed them. The ions' part of κ is VASP's, with Born charges from a finite field at one k-point. The spectrum is VASP's, of independent electrons on a 3×3×3 mesh, with the empty bands raised by HSE06's shift. Tauc's line is fitted where α is 30,000 to 200,000 per cm, and no gap is given where it ends well below the cells' lowest transitions. The index is at 633 nm, from our DFT code's ε∞, with that spectrum's dispersion.", "check_against_measurements": {"summary": "Against measurements on dense films and bulk glasses of oxides and oxynitrides, this method's mean error, and its root-mean-square error in a change, were: density 1% low and 5% (45 cases); Young's modulus 18% low and 21% (29 cases); index 1% high and 3% (34 cases); dielectric constant κ 3% low and 37% (76 cases); Tauc gap 13% low and 23% (31 cases, and 1 with no value). Over amorphous materials of all sorts, they were 1% high and 2% for 50 bond lengths, and 1% high and 13% for 53 coordination numbers. No formation energy or thermal conductivity was compared. Those cases had ε∞ from VASP's finite field at one k-point, so the index and κ with our DFT code's ε∞ haven't been compared with measurements.", "properties": {"density": {"bar": "met", "least_change_taken_as_resolved": "12%"}, "Young's modulus": {"bar": "missed, with an error in a change of 21% (23% among films), against a bar of 11% and 64% for predicting no change", "least_change_taken_as_resolved": "26%"}, "refractive index": {"bar": "missed, with an error in a change of 4.1% among films, against a bar of 3.5% and 19% for predicting no change", "least_change_taken_as_resolved": "7%"}, "dielectric constant κ": {"bar": "missed, with an error in a change of 37% (45% among films), against a bar of 15% and 90% for predicting no change", "least_change_taken_as_resolved": "57%"}, "mean bond length": {"bar": "missed, with an error in a change of 2.7% among films, against a bar of 2% and 22% for predicting no change", "least_change_taken_as_resolved": "4%"}, "mean coordination number": {"bar": "missed, with an error in a change of 13% (15% among films), against a bar of 10% and 69% for predicting no change", "least_change_taken_as_resolved": "17%"}}}, "atoms_in_the_cell": {"Ga": 22, "O": 63, "Sn": 15}, "density_g_per_cm3": 5.965, "youngs_modulus_gpa": 119.39, "mean_coordination": 5.135, "mean_bond_length_angstrom": 1.973, "formation_energy_ev_per_atom": -1.896, "static_dielectric_constant": 14.215, "refractive_index": 2.031, "bulk_modulus_gpa": 113.732, "shear_modulus_gpa": 45.051, "electronic_dielectric_constant": 3.966, "hse06_gap_between_levels_at_gamma_ev": 2.666, "failures": [], "structure_from_the_learned_potential": {"cubic_cell_side_angstrom": 10.663, "positions_angstrom": {"Ga": [[8.503, 3.312, 5.238], [2.696, 4.985, 7.273], [7.26, 0.227, 4.726], [9.79, 5.646, 3.697], [3.032, 0.913, 8.497], [8.911, 8.647, 9.759], [0.16, 2.216, 7.622], [1.919, 7.298, 5.563], [2.554, 5.262, 10.49], [7.847, 2.925, 1.058], [7.046, 0.792, 7.91], [1.49, 10.399, 1.963], [3.058, 2.374, 2.748], [1.071, 7.172, 2.387], [1.107, 3.736, 4.931], [7.783, 7.108, 1.686], [6.742, 5.573, 4.406], [3.423, 5.574, 3.988], [9.401, 9.06, 3.664], [4.911, 1.885, 0.487], [5.062, 3.605, 8.762], [4.444, 7.578, 1.342]], "O": [[8.782, 5.244, 5.496], [0.602, 5.683, 5.011], [0.492, 8.875, 5.548], [5.792, 9.401, 0.558], [1.182, 3.796, 6.812], [3.482, 4.876, 8.951], [2.929, 9.725, 8.661], [5.526, 9.911, 5.035], [3.74, 7.97, 10.328], [6.459, 6.979, 5.478], [6.864, 5.057, 8.042], [9.028, 7.478, 7.035], [6.683, 3.82, 5.137], [2.484, 10.372, 3.582], [2.581, 3.903, 3.83], [5.788, 3.869, 10.42], [9.195, 2.969, 6.914], [0.172, 5.582, 1.993], [4.268, 1.907, 9.418], [10.231, 7.517, 3.426], [5.532, 10.38, 8.23], [1.411, 6.587, 7.317], [3.567, 5.838, 1.283], [8.873, 10.109, 0.138], [1.027, 1.781, 4.728], [3.909, 0.714, 1.634], [1.583, 1.951, 8.845], [1.36, 1.836, 2.023], [8.579, 9.676, 5.187], [2.353, 7.028, 3.674], [3.332, 5.901, 5.804], [10.085, 3.675, 3.949], [1.074, 4.032, 10.629], [2.911, 8.875, 5.789], [7.261, 7.943, 9.1], [6.822, 3.623, 2.332], [8.362, 10.246, 8.02], [10.465, 10.416, 2.938], [1.601, 8.592, 1.357], [8.55, 1.648, 4.328], [6.105, 6.635, 1.054], [6.766, 1.469, 0.49], [3.972, 3.243, 1.423], [10.569, 8.776, 8.868], [9.778, 5.214, 8.628], [6.604, 1.284, 6.137], [4.583, 8.421, 2.874], [0.332, 0.455, 6.905], [1.226, 0.067, 0.134], [6.789, 2.482, 8.492], [5.099, 7.812, 7.652], [7.946, 8.78, 2.481], [4.277, 3.51, 7.025], [3.378, 0.696, 6.6], [9.762, 2.302, 9.229], [5.129, 5.382, 3.445], [8.033, 5.914, 3.067], [8.548, 4.299, 0.004], [9.508, 2.08, 1.378], [9.092, 7.157, 0.332], [6.528, 0.352, 3.003], [4.276, 1.72, 4.069], [1.278, 6.641, 10.232]], "Sn": [[5.181, 2.575, 5.581], [4.561, 10.326, 3.255], [8.317, 3.757, 8.673], [0.526, 2.014, 10.648], [1.73, 10.603, 5.467], [5.383, 8.733, 9.439], [1.696, 8.719, 9.939], [7.354, 10.358, 1.293], [10.265, 5.852, 6.809], [9.787, 9.428, 6.937], [10.249, 5.493, 0.018], [5.389, 4.736, 1.511], [7.021, 6.898, 7.326], [4.508, 9.51, 6.67], [10.248, 1.748, 3.234]]}}, "structure_relaxed_by_dft": {"cubic_cell_side_angstrom": 10.636, "positions_angstrom": {"Ga": [[8.454, 3.294, 5.226], [2.704, 4.983, 7.265], [7.229, 0.214, 4.724], [9.759, 5.626, 3.675], [3.022, 0.921, 8.471], [8.9, 8.639, 9.73], [0.149, 2.21, 7.604], [1.909, 7.291, 5.543], [2.539, 5.213, 10.489], [7.81, 2.916, 1.049], [7.033, 0.787, 7.916], [1.5, 10.368, 1.948], [3.044, 2.376, 2.725], [1.08, 7.138, 2.355], [1.106, 3.732, 4.926], [7.754, 7.11, 1.682], [6.731, 5.563, 4.409], [3.42, 5.577, 3.966], [9.401, 9.038, 3.684], [4.901, 1.871, 0.476], [5.062, 3.619, 8.739], [4.416, 7.559, 1.35]], "O": [[8.741, 5.236, 5.481], [0.598, 5.681, 4.997], [0.472, 8.857, 5.487], [5.818, 9.386, 0.557], [1.158, 3.806, 6.813], [3.492, 4.881, 8.951], [2.908, 9.697, 8.595], [5.502, 9.885, 5.035], [3.732, 7.966, 10.296], [6.456, 7.003, 5.456], [6.826, 5.047, 8.037], [9.012, 7.457, 7.014], [6.63, 3.802, 5.14], [2.49, 10.334, 3.571], [2.582, 3.899, 3.823], [5.813, 3.861, 10.406], [9.157, 2.961, 6.902], [0.184, 5.532, 1.982], [4.267, 1.912, 9.379], [10.195, 7.484, 3.374], [5.525, 10.34, 8.237], [1.411, 6.59, 7.313], [3.533, 5.827, 1.314], [8.904, 10.094, 0.159], [1.036, 1.776, 4.714], [3.882, 0.698, 1.608], [1.574, 1.963, 8.828], [1.348, 1.833, 2.008], [8.552, 9.644, 5.207], [2.353, 7.039, 3.658], [3.334, 5.901, 5.789], [10.055, 3.663, 3.944], [1.053, 4.003, 10.602], [2.891, 8.871, 5.798], [7.258, 7.905, 9.079], [6.775, 3.57, 2.351], [8.357, 10.21, 8.035], [10.448, 10.393, 2.934], [1.621, 8.565, 1.337], [8.534, 1.624, 4.324], [6.082, 6.626, 1.011], [6.756, 1.446, 0.45], [3.942, 3.252, 1.384], [10.559, 8.743, 8.828], [9.744, 5.2, 8.612], [6.583, 1.284, 6.137], [4.606, 8.392, 2.888], [0.338, 0.446, 6.892], [1.229, 0.06, 0.107], [6.758, 2.488, 8.466], [5.087, 7.782, 7.641], [7.927, 8.774, 2.498], [4.242, 3.522, 7.006], [3.394, 0.732, 6.571], [9.706, 2.27, 9.215], [5.13, 5.393, 3.427], [7.999, 5.873, 3.031], [8.525, 4.301, 0.016], [9.466, 2.055, 1.375], [9.081, 7.149, 0.337], [6.511, 0.369, 2.991], [4.264, 1.708, 4.037], [1.275, 6.618, 10.207]], "Sn": [[5.131, 2.544, 5.583], [4.557, 10.298, 3.237], [8.285, 3.75, 8.664], [0.507, 1.991, 10.617], [1.733, 10.583, 5.446], [5.397, 8.688, 9.431], [1.703, 8.691, 9.893], [7.372, 10.35, 1.3], [10.246, 5.833, 6.799], [9.773, 9.398, 6.925], [10.219, 5.481, 0.016], [5.383, 4.728, 1.51], [7.003, 6.876, 7.304], [4.493, 9.484, 6.676], [10.221, 1.747, 3.224]]}}, "run_times": ["r²SCAN response to a field in our DFT code, 4 runs (97 to 100 atoms): 27 to 29 s each on one H100."]}